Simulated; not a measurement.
{"formula": "Sc2Ni3Si2", "space_group": "Pbam", "property": "optical response and colour of a metal", "method": {"name": "r²SCAN", "program": "dft", "known_error": "In our tests on 21 metals, its reflectance near 633 nm missed the measured one by 4 percentage points in the median, but by 19 to 28 in copper, TiN and AuAl₂, and in an earlier test by 38 in VN."}, "notes": ["The spectrum is that of independent particles, without local fields or spin–orbit coupling. The free electrons' damping isn't calculated, but taken as 0.1 eV. The transitions between bands are smeared by 0.1 eV, and their lifetimes, which would smooth peaks and dips, are left out.", "A reflectance is a flat surface's at normal incidence, and the colour is that of its mirror reflection in daylight. They and ε are means over polarisations. The film is free-standing and has that mean ε, and the sunlight is AM1.5G. The sphere is far smaller than the wavelength, and a value for a range is a mean over photon energy.", "The lowest plasmon is taken as the first energy at which ε₁ rises through zero with an ε₂ under 2, or under 5 if that zero is sharp. The strongest peak of energy loss can lie far higher. Over 8 eV ε₁ often grazes zero, so the plasmon can be many eV wide, and another zero could have counted. Its energy hasn't been tested against measurement."], "values": {"unscreened_plasma_energy_of_free_electrons_eV": 2.34, "least_unscreened_plasma_energy_over_polarisations_eV": 1.71, "polarisation_of_plasmon_and_onset": "along c", "lowest_plasmon_eV": 17.49, "interband_onset_eV": null, "reflectance_percent": {"450 nm": 48, "550 nm": 53, "633 nm": 56, "650 nm": 56}, "permittivity_at_633_nm": {"ε1": 0.72, "ε2": 24}, "interband_ε2": {"0.5 eV": 3.6, "0.75 eV": 24, "1 eV": 32, "1.25 eV": 33, "1.5 eV": 33, "2 eV": 23, "3 eV": 15, "5 eV": 9.1}, "colour_CIELAB": {"L*": 78, "a*": 1, "b*": 5, "C*": 5}, "sunlight_absorbed_by_an_opaque_piece_percent": 46, "daylight_through_a_10_nm_film_percent": 23, "width_of_hyperbolic_range_eV": 0.04, "absorption_of_a_small_sphere_in_water_um2_per_um3": {"400 to 700 nm": 14, "700 to 1350 nm": 3.7}, "mean_interband_ε2_from_800_to_2500_nm": 27}, "structure": {"cell": {"a": 6.069, "b": 8.318, "c": 3.863}, "sites": [["Sc", "4g", 0.1046, 0.3317, 0], ["Ni", "2a", 0, 0, 0], ["Ni", "4h", 0.1956, 0.5843, 0.5], ["Si", "4h", 0.0748, 0.8573, 0.5]], "relaxed_in": "r²SCAN", "starting_structure": "a guess, made by putting other elements into another crystal's structure, and relaxing or resizing it with learned potentials"}, "ground_state": {"method": "r²SCAN", "program": "dft", "energy_above_hull_meV_per_atom": 48, "magnetic_order": "none"}, "notes_on_the_results": {"notes": ["The free electrons' plasma energy is 2.34 eV (1.7 along a, 2.1 along b and 3.0 along c). The plasmon is given for light polarised along c, where the crystal conducts best. That polarisation's ε₁ first rises through zero at 0.46 eV, but with an ε₂ of 10 that is too damped to count as a plasmon. The lowest zero that is sharp, or has little loss, is the plasmon at 17.49 eV.", "Up to 8 eV, the mean ε₂ of the transitions between bands has a local peak of 33 at 1.4 eV. For light polarised along c, the ε₂ of the transitions between bands is already over 1 at 0.3 eV, the lowest energy that is looked at, so no onset is given. A clear window, in which it stays under 1 just above the plasmon, is looked for only where the plasmon lies under 5 eV.", "At 633 nm, by axis, ε is −4.6 + 26i along a, −1.1 + 29i along b and 8.0 + 18i along c. Depending on the polarisation, it reflects 61% along a, 60% along b and 47% along c, a contrast of 14 points.", "The absorption of a small sphere of it in water has no strong, clear peak between 0.5 and 5 eV, but rises to 51 μm² per μm³ by 5 eV. The sphere's plasmon needs ε₁ near −3.5 and a small ε₂.", "From 1.69 eV to 5.13 eV, ε₁ is negative for one polarisation and positive for another, and that is the widest of several such stretches. But to count as hyperbolic it has to be larger in size than ε₂ in both, and no such range is 0.05 eV wide. Within that stretch it comes nearest at 2.00 eV, where ε is −4.5 + 24i along a, −2.2 + 27i along b and 7.9 + 18i along c."]}, "run_times": {"this_property": ["r²SCAN single point with independent-particle optics (14 atoms, 320 k-points, 160-point k-mesh for the optics, 197 bands, k·p interpolation between the k-points): 2.4 min on 4 vCPUs (AMD EPYC)."]}}